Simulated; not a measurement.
{"formula": "CuAgZn2", "space_group": "P4/mmm", "property": "orbital make-up of the electronic states", "method": {"name": "r²SCAN, with Löwdin's projections of the states", "program": "our DFT code", "known_error": "In our tests on 61 crystals, our DFT code and VASP agreed within 0.05 eV on a centre and 1 point on a share nine times in ten, but another choice of orbitals often changes a share by 10 to 60% of itself, and typically moves a centre by 0.1 eV, or by 0.3 for an early metal's d and 0.7 for a metal's p."}, "notes": ["Our DFT code projects the states on free atoms' orbitals, made orthogonal by Löwdin's method, and our own script averages over energy, so counts and shares are approximate.", "A shell's centre is the mean energy of the middle 80% of its filled states, over all its element's atoms, and its marks are the means around their 10% and 90% points. Its count includes its share of the bonds, so a formally empty shell has one too.", "In our tests against measurement (in arXiv:1505.05245 and arXiv:2007.11150), r²SCAN put the d states of Zn and Cd 1.6 to 3.2 eV too high.", "Energies are from the Fermi level, and states are counted down to −12 eV, or −17 for Zn 3d. A shell may have gaps between its marks, so its centre is a mean and needn't be a level. Weight in a distant band can pull a mark far out, and the centre too.", "Densities of states are of both spins, and are converged to about 5%, except beside narrow peaks and in dips. Those at the Fermi level are averaged over about 0.1 eV, so beside a steep edge they take in its tail."], "caution": "Some of these results are doubtful; see the notes after them.", "values": {"filled_shells": {"Cu 3d": {"electrons_per_atom": 9.8, "centre_eV": -3.45, "lower_mark_eV": -4.6, "upper_mark_eV": -2.7}, "Ag 4d": {"electrons_per_atom": 9.9, "centre_eV": -5.38, "lower_mark_eV": -6.9, "upper_mark_eV": -4.3}, "Zn 3d": {"electrons_per_atom": 10.0, "centre_eV": -7.78, "lower_mark_eV": -8.2, "upper_mark_eV": -7.0}}, "states_at_the_fermi_level_per_eV_per_atom": 0.22, "mean_states_per_eV_per_atom_in_ranges_from_the_fermi_level": {"−1.5 to 0 eV": 0.28, "−0.3 to 0 eV": 0.24, "0 to 0.3 eV": 0.23, "0 to 1.5 eV": 0.19}, "shares_at_the_fermi_level_percent": {"Cu 3d": 7, "Ag 4d": 4, "Zn 3d": 1, "the rest": 88}, "states_at_the_fermi_level_per_eV_per_atom_of_its_element": {"Cu 3d": 0.061, "Ag 4d": 0.033, "Zn 3d": 0.005}}, "structure": {"cell": {"a": 2.937, "c": 6.476}, "sites": [["Cu", "1a", 0, 0, 0], ["Ag", "1b", 0, 0, 0.5], ["Zn", "2h", 0.5, 0.5, 0.2215]], "relaxed_in": "r²SCAN", "starting_structure": "a calculated one from the Alexandria database"}, "ground_state": {"method": "r²SCAN", "program": "our DFT code", "energy_above_hull_meV_per_atom": 24, "magnetic_order": "none"}, "notes_on_the_results": {"notes": ["Within 1.5 eV of the Fermi level the density of states, per eV and atom and averaged over about 0.1 eV, is highest (0.34) at the lower end of that range. Within 1.5 eV of the Fermi level it is lowest (0.16) at the upper end of that range.", "The rest of the states lies in shells that aren't named, such as most elements' outer s, or in no orbital, as between the atoms. At the Fermi level it is so large that the named shells are a poor description. Most metals' empty p shells aren't projected on, so their neighbours' counts and shares take in part of that weight."]}, "run_times": {"this_property": ["Our DFT code, r²SCAN single point with density of states (4 atoms, 864 k-points, 4,840-point k-mesh for the density of states): 24 s on 4 vCPUs (AMD EPYC)."]}}